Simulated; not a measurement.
{"formula": "Ca2Co3O8", "space_group": "P6_3mc", "property": "a calculation that gave no result", "of": {"calculation": "magnetocrystalline anisotropy", "settings": {"functional": "r2SCAN", "self-consistent": false}}, "method": {"name": "magnetocrystalline anisotropy, for the crystal as relaxed in r²SCAN+U (U = 2.3 eV on Co)", "program": "dft"}, "notes": ["The remaining notes are on the crystal's structure and ground state.", "In our tests on oxides, the gap in r²SCAN with a U missed measured ones by 0.5 eV on average, and was about as often too wide as too narrow.", "r²SCAN+U can choose the wrong magnetic order, or give one to a crystal that really has none."], "caution": "The crystal's structure or ground state is in some doubt; see the notes after the results.", "structure": {"cell": {"a": 5.766, "c": 10.441}, "sites": [["Ca", "2b", "1/3", "2/3", 0], ["Ca", "2b", "1/3", "2/3", 0.4146], ["Co", "6c", 0.1644, 0.8356, 0.6922], ["O", "2a", 0, 0, 0.0962], ["O", "2b", "1/3", "2/3", 0.7872], ["O", "6c", 0.1516, 0.8484, 0.2808], ["O", "6c", 0.4786, 0.5214, 0.5956]], "relaxed_in": "r²SCAN+U (U = 2.3 eV on Co)", "starting_structure": "a calculated one from the Alexandria database"}, "ground_state": {"method": "r²SCAN+U", "program": "dft", "energy_above_hull_meV_per_atom": 134, "magnetic_order": "ferromagnetic", "kind_of_order_is_decided_in_this_method": false}, "notes_on_the_results": {"notes": ["The anisotropy is not settled, since the spins' response to spin–orbit coupling comes out unstable. An unstable response may be the method's fault, or the calculated collinear order may be no minimum.", "The remaining notes are on the crystal's structure and ground state.", "Another structure of this formula, one from the Materials Project in space group P-1, lies 94 meV per atom below the crystal.", "The magnetic order is undecided, since the lowest states are too close to rank with confidence."]}, "run_times": {"this_calculation": ["r²SCAN single point with force-theorem magnetic anisotropy, stopped by an error, 3 runs (26 atoms, 48 k-points, spin-polarised): 32 s to 1.8 min each on 16 vCPUs, summing to 4.0 min."]}}